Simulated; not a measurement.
{"formula": "Rh7Sb", "space_group": "Fm-3m", "property": "relaxed structure and formation energy", "method": {"name": "r²SCAN", "program": "dft", "known_error": "On alloys and other crystals with few anions or none in our tests, it missed measured formation enthalpies by 0.05 eV per atom and volumes by 1.5% on average. Its competing phases and elements may have used any of our builds. Put on one zero, their energies agreed within 0.13 meV per atom in nine of ten, but about one magnetic run in fifty ended in another state."}, "notes": ["A learned potential took the relaxation's first steps, and DFT finished it. No distortion of lower symmetry was looked for, except any that an order of spins or orbitals brings, so the crystal may be unstable against one.", "The values with spin–orbit coupling rest on a further run, with no atom moved. All the others leave it out.", "The hull is built from a list of measured and predicted phases of these elements, in the same method. Most of those were relaxed by a learned potential and then loosely by DFT, which in a few left the potential's cell as it was.", "In our tests the cohesive energies of 22 transition metals missed by 0.4 eV per atom on average, and a compound carries its elements' errors in proportion.", "The states at the Fermi level are averaged over about 0.1 eV.", "A label such as Rh1 counts that element's sites, in the structure's order.", "The formation energy is relative to fcc Rh and rhombohedral Sb.", "Our list of phases has no other structure of this formula, so none was compared."], "structure": {"cell": {"a": 7.724}, "sites": [["Rh", "4a", 0, 0, 0], ["Rh", "24d", 0, 0.25, 0.25], ["Sb", "4b", 0.5, 0.5, 0.5]], "relaxed_in": "r²SCAN", "before_relaxation": {"source": "a calculated one from the Alexandria database", "space_group": "Fm-3m", "cell": {"a": 7.801}, "sites": [["Rh", "4a", 0, 0, 0], ["Rh", "24d", 0, 0.25, 0.25], ["Sb", "4b", 0.5, 0.5, 0.5]]}}, "values": {"formation_energy_eV_per_atom": -0.123, "energy_above_hull_meV_per_atom": 18, "cohesive_energy_eV_per_atom": 5.2, "band_gap_eV": 0.0, "states_at_fermi_level_per_eV_per_atom": 1.03, "unenhanced_sommerfeld_coefficient_mJ_per_K2_per_mol_of_atoms": 2.43, "density_g_per_cm3": 12.14, "volume_Å3_per_atom": 14.4, "magnetic_order": "none", "formation_energy_with_spin_orbit_eV_per_atom": -0.119, "band_gap_with_spin_orbit_eV": 0.0, "states_at_fermi_level_with_spin_orbit_per_eV_per_atom": 1.03, "dimensions_of_bonding": 3, "is_polar": false, "nearest_neighbours_Å": {"Rh–Rh": 2.73, "Rh–Sb": 2.73}, "neighbours": {"Rh1": "12 Rh at 2.73 Å [cuboctahedron]", "Rh2": "10 Rh at 2.73 Å and 2 Sb at 2.73 Å [cuboctahedron]", "Sb": "12 Rh at 2.73 Å [cuboctahedron]"}, "lowest_mixture_of_other_formulas": [{"formula": "Rh", "share_of_atoms": 0.688}, {"formula": "Rh3Sb2", "space_group": "Cmcm", "share_of_atoms": 0.312, "formation_energy_eV_per_atom": -0.449, "structure_is_from": "our own calculations"}], "energy_above_that_mixture_meV_per_atom": 18}, "notes_on_the_results": {"notes": ["The relaxed crystal is itself among the listed phases, one from Alexandria.", "No lower state came from starting with parallel or opposed spins."]}, "run_times": {"relaxation_and_ground_state": ["The learned potential PET-MAD, first guess at the structure, which DFT may not use (8 atoms): 18 s on 4 vCPUs (AMD EPYC).", "r²SCAN single point, 12 runs (8 atoms): from 5 s (7×7×7 k-mesh, light settings) to 15 s (7×7×7 k-mesh, spin-polarised, light settings) on 4 vCPUs (AMD EPYC), summing to 1.8 min.", "r²SCAN single point, 3 runs (16 atoms, spin-polarised, light settings): from 12 s to 16 s (both of those: 216 k-points) on 16 vCPUs (AMD EPYC), summing to 40 s.", "r²SCAN relaxation (8 atoms, 7×7×7 k-mesh, 5 steps): 10 s on 4 vCPUs (AMD EPYC).", "r²SCAN single point with band energies (8 atoms, 7×7×7 k-mesh, bands at 72 k-points): 15 s on 4 vCPUs (AMD EPYC).", "r²SCAN single point with density of states (8 atoms, 6×6×6 k-mesh, 12×12×12 k-mesh for the density of states): 10 s on 4 vCPUs (AMD EPYC).", "r²SCAN+SOC single point with density of states (8 atoms, 6×6×6 k-mesh, 12×12×12 k-mesh for the density of states): 13 s on 16 vCPUs (AMD EPYC).", "Together these used 25 vCPU-minutes."]}}